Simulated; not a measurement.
{"material": "amorphous SiO₂/largely crystalline HfO₂ with an oxide layer of 75% La and 25% Sm", "family": "dipole layers between amorphous silica and largely crystalline hafnia", "design": {"dopant": "La", "codopant": "Sm", "share": 25}, "added_cations_1e14_per_cm2": {"La": 5.44, "Sm": 1.81}, "method": "Learned potentials made this structure. NEP89 quenched the two films, and PET-MAD relaxed them, and then, with every mass set to 25 u, melted the middle of the stack at 5000 K, held it at 3200 K for 4.5 ps, cooled it to 1400 K in 9 ps and then to 100 K, and relaxed it. r²SCAN in our DFT code at 500 eV (PAW, Γ point, dipole correction) then relaxed it for up to 12 steps, towards 0.12 eV/Å. Atoms tagged 0 stayed where the potentials put them, and those tagged 2 moved as one body. The undoped stacks' and crystalline oxides' values were calculated beforehand in our DFT code, with the same PAW files. A threshold shift is the vacuum step of a blank, which is the same stack with a layer of HfO₂, less this stack's. The learned potential is poor for open 4f shells, so it melted Y in place of Sm, and only the DFT relaxation tells the two apart. There Sm is trivalent, with its 4f electrons held in the core, so their levels are left out of the gap.", "check_against_measurements": "This method missed its check: for six elements, differences between mean shifts were 0.32 V off, where 0.25 was allowed and predicting no change gives 0.44. That supports a large change's direction, and not its size. The other quantities are unchecked. No measured shift was compared for Sm.", "limits": "There is no silicon channel, gate metal or fixed charge, and the layer was put at the interface by hand. The potentials have no explicit long-range electrostatics. PET-MAD's energies favour large dipoles more than r²SCAN's do, so it probably exaggerates differences between layers. The slab's free faces can set its gap. The melt's height is fixed by an assumed volume for each oxide, which the added thickness mostly repeats.", "note": "This is one small glass. Its step scatters from glass to glass by 0.6 to 1.2 V, depending on the layer, so only the mean of many is a prediction. A state's shares are as our DFT code divides it among the atoms, and another division would give other shares.", "caution": "Some of these results are doubtful; see the notes after them.", "zero_of_the_shifts": "The blank only adds HfO₂ to HfO₂, which should shift nothing, yet its vacuum step lies 0.26 ± 0.05 V from that of the stack with no layer, for an unknown cause. So the zero of these shifts is unsure by about that much, and those from the blank were mostly more negative than the measured ones.", "threshold_shift_of_all_cells_V": {"mean": -0.629, "standard_error": 0.072, "cells": 127, "mean_from_the_stack_with_no_layer": -0.373}, "r2SCAN": {"vacuum_step_hafnia_less_silica_eV": -2.081, "slab_gap_eV": 4.169, "highest_filled_state_shares": {"O": 0.95, "Si": 0.04, "Hf": 0.0, "La": 0.01, "Sm": 0.0}, "lowest_empty_state_shares": {"O": 0.39, "Si": 0.0, "Hf": 0.61, "La": 0.0, "Sm": 0.0}, "threshold_shift_V": 1.105, "largest_force_left_eV_per_angstrom": 0.062, "dopants": {"La": {"effective_coordination_number": 5.56, "oxygen_bond_angstrom": 2.445, "share_of_its_oxygens_on_Si": 0.69, "share_of_its_oxygens_on_Hf": 0.38}, "Sm": {"effective_coordination_number": 5.63, "oxygen_bond_angstrom": 2.342, "share_of_its_oxygens_on_Si": 0.5, "share_of_its_oxygens_on_Hf": 0.5}}, "Si_O_Si_bridges": 41, "oxygens_on_one_Si": 15, "O_O_bonds": 0}, "structure_from_the_learned_potentials": {"cell_angstrom": [10.5, 10.5, 30.0], "elements": "O O O O O O Si O Si Si Si O O O O O Si Si Si O O O O O O Si Si Si O O O Si O O O O Si O O O O Si O O O O Si Si O O Si Si O O Si O O O O O Si Si Si Si O O O Si O O O Si O O Hf O O Hf O Hf O O O Hf O Hf O O O O Hf O Hf Hf Hf Hf O O O O O O Hf O O O Hf O Hf O O O O Hf O O Hf Hf O O O Hf O O Hf O Hf O O O Hf Hf O O O Hf Hf O O O O Hf O O La Sm O O La O O O Sm La La O O O La O La O O O", "tags": "10111001101101000101001001100010000101111001000010001111001111100101010121112212222122111221211121121122211112112222121221122112211122122111222111111111111111111111", "positions_angstrom": [[8.0, 2.774, 9.926], [5.072, 6.774, 6.723], [5.836, 6.299, 11.707], [0.768, 3.212, 18.776], [0.375, 8.676, 12.892], [7.881, 7.636, 6.385], [1.552, 8.604, 6.728], [5.36, 8.094, 17.294], [3.251, 6.087, 9.866], [4.148, 9.952, 6.56], [7.485, 9.796, 11.362], [1.593, 6.385, 9.902], [2.979, 3.093, 6.63], [10.273, 8.186, 15.599], [3.766, 5.393, 8.452], [9.77, 1.144, 8.817], [4.413, 2.364, 6.861], [5.833, 8.822, 15.918], [8.202, 1.289, 9.221], [3.513, 5.108, 11.15], [1.189, 4.68, 8.212], [5.832, 3.13, 6.553], [3.428, 1.369, 13.204], [2.469, 7.542, 7.592], [9.342, 5.638, 5.664], [0.894, 8.446, 14.44], [2.836, 0.375, 12.074], [9.357, 4.074, 6.111], [6.7, 7.83, 8.577], [0.802, 9.751, 7.591], [10.237, 3.534, 13.824], [0.252, 5.694, 9.073], [4.373, 0.968, 6.013], [9.897, 6.681, 8.072], [2.63, 5.498, 6.129], [7.185, 5.54, 9.83], [3.447, 0.871, 9.014], [8.285, 4.164, 11.953], [0.531, 9.774, 10.182], [4.502, 7.232, 9.955], [1.732, 9.839, 14.824], [7.42, 2.819, 6.833], [1.883, 1.278, 8.831], [10.198, 1.397, 16.569], [0.444, 3.66, 6.023], [4.423, 2.023, 8.45], [1.805, 4.212, 6.755], [0.62, 0.262, 8.831], [6.425, 10.353, 12.453], [3.784, 10.035, 8.153], [9.432, 7.019, 6.532], [6.34, 7.835, 6.999], [3.134, 9.324, 12.295], [9.739, 4.913, 10.024], [6.281, 7.0, 10.054], [3.013, 0.942, 16.322], [8.34, 2.939, 5.425], [7.462, 1.465, 7.766], [6.191, 7.608, 14.901], [3.566, 0.758, 10.636], [4.736, 5.196, 12.214], [8.228, 4.362, 10.344], [2.943, 9.856, 15.967], [3.541, 6.37, 7.178], [8.438, 3.956, 7.509], [7.437, 0.127, 9.976], [2.795, 9.296, 5.855], [8.665, 3.742, 13.453], [5.598, 9.187, 6.435], [9.026, 10.036, 11.871], [0.24, 7.899, 5.988], [0.145, 9.848, 11.773], [7.816, 3.103, 22.557], [8.566, 2.453, 18.595], [2.326, 6.662, 20.511], [9.228, 6.845, 18.826], [7.815, 10.104, 22.558], [3.977, 1.349, 23.054], [1.212, 1.36, 20.474], [1.311, 6.598, 24.149], [7.859, 1.351, 24.514], [10.343, 6.6, 22.755], [10.342, 3.1, 22.757], [5.023, 1.473, 19.434], [2.606, 4.849, 24.525], [1.312, 3.098, 24.15], [3.54, 3.052, 18.816], [4.362, 9.379, 15.255], [6.703, 0.992, 20.307], [7.859, 4.85, 24.512], [6.566, 3.098, 24.144], [1.33, 8.303, 20.021], [9.229, 4.849, 23.042], [2.137, 3.149, 20.386], [4.812, 4.837, 19.172], [8.18, 10.078, 20.399], [0.165, 1.349, 24.57], [8.734, 4.8, 20.557], [9.174, 10.124, 18.672], [5.419, 1.348, 24.575], [1.333, 10.383, 18.504], [2.358, 3.708, 15.781], [1.312, 10.098, 24.15], [0.165, 4.85, 24.571], [2.565, 6.602, 22.568], [1.13, 5.073, 20.373], [10.431, 1.35, 18.581], [6.004, 3.402, 19.871], [3.956, 2.784, 16.622], [10.342, 10.098, 22.758], [4.793, 4.75, 17.105], [4.147, 10.1, 19.15], [5.09, 10.098, 22.762], [6.566, 6.597, 24.143], [2.606, 1.352, 24.526], [5.418, 8.347, 24.575], [4.998, 8.2, 19.258], [9.229, 1.349, 23.042], [9.143, 1.355, 20.939], [2.564, 3.103, 22.567], [7.816, 6.602, 22.557], [7.965, 6.797, 20.336], [3.593, 6.59, 18.884], [2.607, 8.351, 24.524], [3.978, 8.348, 23.052], [9.099, 8.357, 21.006], [10.225, 5.012, 18.622], [5.419, 4.848, 24.575], [7.858, 8.35, 24.511], [1.014, 6.181, 17.545], [2.348, 10.152, 20.271], [7.865, 2.88, 20.38], [0.164, 8.347, 24.572], [5.09, 3.098, 22.762], [6.778, 8.638, 19.997], [6.566, 10.097, 24.144], [9.23, 8.348, 23.041], [3.779, 8.263, 20.941], [3.656, 1.453, 20.94], [6.14, 6.27, 19.587], [5.09, 6.598, 22.76], [3.977, 4.848, 23.054], [2.564, 10.105, 22.568], [7.757, 2.522, 14.05], [10.362, 5.581, 15.289], [0.261, 8.492, 17.927], [5.553, 1.743, 17.563], [4.342, 5.88, 13.665], [7.711, 1.6, 16.452], [5.467, 3.821, 12.551], [6.843, 10.051, 15.995], [2.498, 8.661, 16.961], [5.62, 1.851, 13.25], [3.092, 6.445, 16.397], [4.994, 8.263, 12.839], [1.796, 7.096, 14.537], [1.145, 0.6, 12.244], [6.961, 8.272, 11.042], [1.17, 1.891, 14.759], [8.293, 5.127, 14.288], [6.149, 5.124, 14.966], [5.313, 2.825, 15.189], [3.678, 4.828, 20.882], [9.312, 4.592, 16.962]]}, "structure_after_r2SCAN": {"cell_angstrom": [10.5, 10.5, 30.0], "elements": "O O O O O O Si O Si Si Si O O O O O Si Si Si O O O O O O Si Si Si O O O Si O O O O Si O O O O Si O O O O Si Si O O Si Si O O Si O O O O O Si Si Si Si O O O Si O O O Si O O Hf O O Hf O Hf O O O Hf O Hf O O O O Hf O Hf Hf Hf Hf O O O O O O Hf O O O Hf O Hf O O O O Hf O O Hf Hf O O O Hf O O Hf O Hf O O O Hf Hf O O O Hf Hf O O O O Hf O O La Sm O O La O O O Sm La La O O O La O La O O O", "tags": "10111001101101000101001001100010000101111001000010001111001111100101010121112212222122111221211121121122211112112222121221122112211122122111222111111111111111111111", "positions_angstrom": [[8.006, 2.764, 9.924], [5.072, 6.774, 6.723], [5.881, 6.221, 11.626], [1.081, 3.324, 18.637], [0.52, 8.692, 12.808], [7.881, 7.636, 6.385], [1.552, 8.604, 6.728], [5.612, 8.31, 17.143], [3.248, 6.107, 9.861], [4.148, 9.952, 6.56], [7.541, 9.709, 11.33], [1.588, 6.401, 9.887], [2.979, 3.093, 6.63], [10.563, 8.174, 15.439], [3.766, 5.393, 8.452], [9.77, 1.144, 8.817], [4.413, 2.364, 6.861], [6.029, 8.962, 15.712], [8.202, 1.289, 9.221], [3.48, 5.155, 11.164], [1.189, 4.68, 8.212], [5.832, 3.13, 6.553], [3.422, 1.436, 13.162], [2.469, 7.542, 7.592], [9.342, 5.638, 5.664], [1.166, 8.535, 14.301], [2.853, 0.422, 12.039], [9.357, 4.074, 6.111], [6.7, 7.83, 8.577], [0.802, 9.751, 7.591], [10.429, 3.573, 13.616], [0.252, 5.694, 9.073], [4.373, 0.968, 6.013], [9.897, 6.681, 8.072], [2.63, 5.498, 6.129], [7.207, 5.515, 9.739], [3.447, 0.871, 9.014], [8.282, 4.194, 11.916], [0.56, 9.752, 10.147], [4.51, 7.241, 9.959], [1.905, 9.969, 14.732], [7.42, 2.819, 6.833], [1.883, 1.278, 8.831], [10.45, 1.489, 16.482], [0.444, 3.66, 6.023], [4.423, 2.023, 8.45], [1.805, 4.212, 6.755], [0.62, 0.262, 8.831], [6.464, 10.212, 12.422], [3.784, 10.035, 8.153], [9.432, 7.019, 6.532], [6.34, 7.835, 6.999], [3.165, 9.38, 12.272], [9.754, 4.896, 10.017], [6.314, 6.957, 10.023], [3.219, 1.093, 16.204], [8.34, 2.939, 5.425], [7.462, 1.465, 7.766], [6.228, 7.656, 14.762], [3.602, 0.79, 10.624], [4.796, 5.091, 12.122], [8.234, 4.357, 10.303], [3.16, 10.013, 15.832], [3.541, 6.37, 7.178], [8.438, 3.956, 7.509], [7.469, 0.107, 9.983], [2.795, 9.296, 5.855], [8.854, 3.863, 13.374], [5.598, 9.187, 6.435], [9.072, 9.981, 11.861], [0.24, 7.899, 5.988], [0.192, 9.859, 11.726], [8.11, 3.232, 22.393], [8.877, 2.675, 18.462], [2.611, 6.787, 20.353], [9.484, 6.915, 18.668], [8.11, 10.233, 22.394], [4.271, 1.478, 22.89], [1.508, 1.496, 20.37], [1.606, 6.727, 23.985], [8.154, 1.48, 24.35], [10.638, 6.729, 22.592], [10.637, 3.229, 22.594], [5.302, 1.613, 19.246], [2.901, 4.978, 24.362], [1.606, 3.227, 23.986], [3.818, 3.188, 18.668], [4.578, 9.594, 15.085], [6.982, 1.134, 20.123], [8.153, 4.98, 24.348], [6.861, 3.227, 23.98], [1.626, 8.434, 19.911], [9.524, 4.978, 22.878], [2.434, 3.281, 20.245], [5.101, 4.978, 19.016], [8.427, 10.197, 20.244], [0.46, 1.478, 24.406], [9.019, 4.927, 20.456], [9.363, 10.307, 18.497], [5.714, 1.477, 24.411], [1.587, 10.524, 18.402], [2.512, 3.858, 15.669], [1.607, 10.227, 23.986], [0.459, 4.979, 24.408], [2.86, 6.731, 22.404], [1.423, 5.196, 20.232], [10.702, 1.49, 18.524], [6.286, 3.537, 19.698], [4.132, 2.948, 16.487], [10.636, 10.227, 22.595], [5.055, 4.886, 16.961], [4.428, 10.234, 19.006], [5.384, 10.228, 22.598], [6.86, 6.726, 23.979], [2.901, 1.481, 24.363], [5.713, 8.476, 24.411], [5.278, 8.329, 19.098], [9.524, 1.478, 22.878], [9.434, 1.477, 20.755], [2.859, 3.232, 22.403], [8.111, 6.732, 22.393], [8.247, 6.911, 20.183], [3.884, 6.725, 18.731], [2.901, 8.48, 24.36], [4.273, 8.477, 22.889], [9.384, 8.487, 20.833], [10.519, 5.107, 18.447], [5.713, 4.977, 24.411], [8.153, 8.479, 24.348], [1.321, 6.269, 17.419], [2.645, 10.282, 20.125], [8.132, 3.021, 20.23], [0.459, 8.476, 24.408], [5.384, 3.228, 22.598], [7.054, 8.755, 19.845], [6.861, 10.226, 23.98], [9.524, 8.478, 22.878], [4.08, 8.387, 20.789], [3.958, 1.595, 20.782], [6.436, 6.399, 19.401], [5.385, 6.727, 22.597], [4.271, 4.977, 22.89], [2.859, 10.234, 22.404], [7.904, 2.741, 14.104], [10.747, 5.621, 15.097], [0.48, 8.599, 17.754], [5.807, 1.884, 17.369], [4.515, 5.705, 13.626], [8.039, 1.631, 16.362], [5.487, 3.668, 12.171], [7.113, 10.127, 15.733], [2.773, 8.812, 16.836], [5.711, 1.801, 13.167], [3.413, 6.6, 16.253], [4.969, 8.183, 12.712], [2.196, 7.282, 14.351], [1.165, 0.641, 12.174], [7.05, 8.185, 11.001], [1.373, 2.011, 14.63], [8.614, 5.297, 14.157], [6.44, 5.17, 14.844], [5.38, 3.023, 14.998], [3.978, 4.961, 20.732], [9.664, 4.686, 16.767]]}, "notes_on_the_results": {"known_limit": "Where our DFT code holds a lanthanide's 4f shell in the core, it uses pslibrary's PAW files with an added f projector. That projector was set by agreement with VASP, so a repeat in VASP isn't wholly independent. "}, "run_times": ["melt and quench of 2 cells with the learned potential PET-MAD, 64 runs (164 atoms): 2,258 to 6,462 s each on 4 vCPUs (AMD EPYC, Intel Xeon).", "r²SCAN relaxation in our DFT code, 128 runs (164 atoms): 135 to 974 s each on 16 vCPUs (AMD EPYC, Intel Xeon).", "HSE06 single point in our DFT code, 4 runs (164 atoms): 419 to 680 s each on 16 vCPUs (AMD EPYC, Intel Xeon)."]}